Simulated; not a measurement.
{"formula": "Ga3BN4", "space_group": "Cm", "property": "vacancy", "of": {"defect": "N vacancy", "charge": 0}, "method": {"name": "r²SCAN supercell, relaxed in a fixed cell", "program": "dft", "known_error": "In 25 pure metals the vacancy's energy was 0.3 eV from the measured one on average and up to 1.1 eV off, and five vacancies other than O's in compounds with a gap were 0.2 to 1.1 eV too low; no alloy or metallic compound was checked, and of magnetic compounds only two oxides, whose O vacancies were 0.3 and 0.9 eV too high."}, "notes": ["Only the neutral defect was calculated, though in a crystal with a gap a charged one may cost less.", "An element's sites are numbered in the order in which the structure lists them.", "The remaining notes are on the crystal's structure and ground state.", "The gap in r²SCAN is typically 20 to 30% too narrow, by our tests."], "caution": "The crystal's structure or ground state is in some doubt; see the notes after the results.", "structure": {"cell": {"a": 11.122, "b": 3.045, "c": 5.264, "beta": 117}, "sites": [["Ga", "2a", 0, 0, 0], ["Ga", "2a", 0.2404, 0, 0.5795], ["Ga", "2a", 0.4822, 0, 0.4809], ["B", "2a", 0.7351, 0, 0.0501], ["N", "2a", 0.0517, 0, 0.3894], ["N", "2a", 0.2871, 0, 0.256], ["N", "2a", 0.5748, 0, 0.8993], ["N", "2a", 0.8011, 0, 0.8373]], "relaxed_in": "r²SCAN", "starting_structure": "an ordered model of a disordered alloy, made by putting other elements into a structure from the Materials Project or the Crystallography Open Database and relaxing it with the learned potential PET-OMat"}, "values": {"formation_energy_with_its_atom_put_in_its_element_eV": null, "element_as": null, "change_of_net_moment_muB": null}, "ground_state": {"method": "r²SCAN", "program": "dft", "energy_above_hull_meV_per_atom": 271, "magnetic_order": "none"}, "notes_on_the_results": {"notes": ["Its energy isn't settled. Of the 47 atoms over 5.1 Å away, it moves 4 by more than the 0.5 Å that is allowed. The largest such move is N's 0.54 Å, so the supercell may be too small for it, or the crystal unstable. The crystal itself has a lower form, into which the defect lets it relax. With the atom put back, the supercell of 96 atoms relaxes to 14 meV per atom under the crystal, or 1.36 eV in all. There N has moved furthest, by 0.57 Å, and to within 0.1 Å the space group is Cm. In a supercell of 96 atoms that repeats every 10.5 Å, the calculation gave 2.04 eV for the vacancy on N2, against N₂ molecules. The vacancy is set against the supercell relaxed without it, which lies 1.36 eV under the undistorted crystal. The cell's net moment changed by 1.00 μB. A lone vacancy's energy in this crystal may be very different, so nothing here counts as a value. A learned potential (PET-OMat) finds the crystal itself ready to distort, as DFT does, so DFT started from the undistorted crystal. Other minima weren't looked for, and one may be lower.", "The remaining notes are on the crystal's structure and ground state.", "Another structure of this formula, one from the Materials Project in space group P-43m, lies 45 meV per atom below the crystal."]}, "run_times": {"this_property": ["The learned potential PET-OMat, relaxations of a supercell with a vacancy (95 atoms, 4 defect positions): 2.1 min on 16 vCPUs (AMD EPYC).", "r²SCAN relaxation in a fixed cell, 9 runs (9 k-points): from 48 s (96 atoms, 7 steps) to 1.7 min (95 atoms, 22 steps) on 16 vCPUs (AMD EPYC), summing to 10 min.", "r²SCAN single point, 10 runs: from 37 s (95 atoms, 9 k-points, spin-polarised) to 95 s (95 atoms, 3×3×3 k-mesh, spin-polarised) on 16 vCPUs (AMD EPYC), summing to 8.4 min.", "r²SCAN single point, 2 runs (8 atoms): 8 s (108 k-points) and 10 s (324 k-points) on 4 vCPUs (AMD EPYC).", "Together these used 5.6 vCPU-hours.", "Its runs, timed or not, include those on the perfect crystal, but not any shared ones behind its element's energy."]}}